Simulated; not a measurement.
{"formula": "Hf0.5Mn0.5B2", "space_group": "P6/mmm", "property": "random alloy", "of": {"alloy": "Hf1-xMnxB2", "x": 0.5}, "method": {"name": "r²SCAN on a special quasirandom cell of 60 atoms, at 0 K and without the entropy of mixing", "program": "The DFT code, and icet 4.0 for the arrangement", "known_error": "We have no test on such alloys, and in our tests on eight alloys of two metals, the mixing energy missed the measured or fitted one by 17 meV per atom on average, and by 48 in Cu–Au."}, "notes": ["In our tests on metals, r²SCAN made strong magnets' moments 14% too large on average, and gave moments to many that have no magnetic order, which can also shift a mixing energy.", "The distances are means over each shared site's 12 nearest atoms."], "values": {"mixing_energy_meV_per_atom": 96.2, "interaction_parameter_eV_per_shared_site": 1.155, "formation_energy_eV_per_atom": -0.606, "net_spin_moment_μB_per_atom": null, "mean_sizes_of_spin_moments_in_atomic_spheres_μB": {"Mn": 3.29}, "density_g_per_cm3": 8.34, "volume_Å3_per_atom": 9.19, "volume_above_vegards_law_percent": 3.8, "mean_nearest_neighbour_distances_Å": {"Hf–B": 2.46, "Mn–B": 2.43}}, "structure": {"cell": {"a": 3.075, "c": 3.366}, "sites": [[{"Hf": 0.5, "Mn": 0.5}, "1a", 0, 0, 0], ["B", "2d", "1/3", "2/3", 0.5]], "relaxed_in": "r²SCAN", "starting_structure": "one between the relaxed HfB2 and MnB2, both begun in the structure of HfB2, which is a measured one from the Crystallography Open Database"}, "ground_state": {"method": "r²SCAN", "program": "dft", "energy_above_hull_meV_per_atom": 98}, "notes_on_the_results": {"notes": ["The mixing energy takes the end members on the cell's own k-points, and would be 96.1 meV per atom with them on their usual meshes. In our tests on small cells of metals, the k-points left errors of up to 4 meV per atom in the mixing energy.", "The cell's spins were started in the antiferromagnetic order that was found for MnB2. No other start was tried, so a lower state may exist, and a real alloy's spins may be disordered. The mixing energy is taken from each end member's own lowest state, which for HfB2 has no moments.", "The cell's net moment of 0.09 μB per atom doesn't count as a value, since it depends on how this one arrangement shares the atoms between the two directions of spin.", "The structure is the supercell's average, in HfB2's symmetry, and the atoms lie up to 0.10 Å from its sites. A learned potential took the relaxation's first steps, and DFT finished it.", "The formation energy is relative to antiferromagnetic δ-Mn (lower in r²SCAN than its usual form), hcp Hf and α-rhombohedral B.", "Another structure of this formula, one from OQMD in space group Pbam, lies 63 meV per atom below the crystal. That structure has a formation energy of −0.670 eV per atom and 8.8 Å³ per atom, and is listed with 24 atoms in its primitive cell. On its own mesh of k-points, that structure's gap is zero in r²SCAN."]}, "run_times": {"this_property": ["r²SCAN single point, 4 runs (3 atoms): from 4 s (448 k-points, spin-polarised) to 6 s (1,210 k-points, spin-polarised, light settings) on 4 vCPUs (AMD EPYC), summing to 19 s.", "r²SCAN relaxation, 2 runs (3 atoms, 5 steps): 5 s (1,584 k-points) and 15 s (8,379 k-points) on 4 vCPUs (AMD EPYC).", "r²SCAN single point with band energies (3 atoms, 1,617 k-points, bands at 500 k-points): 7 s on 4 vCPUs (AMD EPYC).", "r²SCAN single point with density of states (3 atoms, 5,508 k-points): 9 s on 4 vCPUs (AMD EPYC).", "r²SCAN+SOC single point with density of states (3 atoms, 5,508 k-points): 8 s on 16 vCPUs (AMD EPYC).", "The learned potential PET-OMat, first guess at the structure, which DFT may not use (3 atoms): 5 s on 4 vCPUs (AMD EPYC).", "r²SCAN single point, 13 runs: from 4 s (3 atoms, 8×8×8 k-mesh, spin-polarised) to 64 s (3 atoms, 3,600 k-points) on 4 vCPUs (Intel Xeon), summing to 2.5 min.", "r²SCAN single point, 2 runs (spin-polarised): 15 s (6 atoms, 1,800 k-points) and 5.9 min (60 atoms, 180 k-points) on 16 vCPUs (Intel Xeon).", "r²SCAN relaxation, 4 runs (spin-polarised): from 4 s (3 atoms, 9×9×9 k-mesh, 4 steps) to 13 s (3 atoms, 1,911 k-points, 9 steps) on 4 vCPUs (Intel Xeon), summing to 33 s.", "r²SCAN relaxation, 4 runs (spin-polarised): from 9 s (6 atoms, 792 k-points, 9 steps) to 4.7 min (60 atoms, 80 k-points, 5 steps) on 16 vCPUs (Intel Xeon), summing to 5.4 min.", "r²SCAN single point with band energies, 2 runs (6 atoms, 2,048 k-points, spin-polarised): 4 s (bands at 330 k-points) and 7 s (bands at 1,046 k-points) on 16 vCPUs (Intel Xeon).", "r²SCAN single point with band energies, 2 runs (6 atoms, 2,048 k-points, spin-polarised): 7 s (bands at 38 k-points) and 9 s (bands at 40 k-points) on 4 vCPUs (Intel Xeon).", "The learned potential PET-OMat, relaxations of the shaken end members, with the choice of their supercell (60 atoms): 16 s on 4 vCPUs (AMD EPYC).", "icet and the learned potential PET-OMat, search for a special quasirandom structure, and its relaxation to start DFT from (60 atoms): 21 s on 4 vCPUs (AMD EPYC).", "Together these used 3.5 vCPU-hours.", "Of these, the runs added for a random alloy's supercell (methods run: r²SCAN, a learned potential) used 3.4 vCPU-hours.", "A calculation may also rest on runs that weren't added for it.", "Its runs, timed or not, include those on its pure end members."]}}